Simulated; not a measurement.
{"formula": "Ba2In2Sn7", "space_group": "C2/m", "property": "electric field gradients and quadrupole couplings", "method": {"name": "r²SCAN", "program": "dft", "known_error": "In our tests on 74 crystals, 83 quadrupole couplings of various elements lay typically 10% from the measured ones, and within 25% four times in five, though small ones can be far off."}, "notes": ["The gradients are for atoms at rest. Vzz is the tensor's principal value of largest size. A coupling is the size of eQVzz/h, for the isotope's tabulated quadrupole moment Q (Stone, IAEA, INDC(NDS)-0833, 2021). A site's number counts its element's sites in the structure's order.", "Spin–orbit coupling is left out, which can move the gradients at and beside In and Sn. In our tests it moved some heavy elements' by next to nothing, and Bi's in Bi₂Se₃ by over half.", "The remaining notes are on the crystal's structure and ground state.", "r²SCAN puts grey tin, the reference for Sn, about 0.1 eV per atom too far below white tin, the metal (against the real difference in Mehl et al., arXiv:2010.07168). So a metal's formation energy can be about 0.1 eV too high for each Sn atom, as our fit to measured intermetallics also finds, with a wide scatter. That changes its energy above the hull only where elemental Sn is a competing phase."], "caution": "Some of these results are doubtful; see the notes after them.", "values": {"sites": {"Ba": {"Vzz_1e21_V_per_m2": -2.19, "asymmetry": 0.43, "isotope": "137Ba", "quadrupole_coupling_size_MHz": 12.5, "highest_NQR_line_MHz": 6.45}, "In": {"Vzz_1e21_V_per_m2": 10.6, "asymmetry": 0.4, "Vzz_axis": "at 64° to its shortest bond (to Sn)", "isotope": "115In", "quadrupole_coupling_size_MHz": 197, "highest_NQR_line_MHz": 32.4}, "Sn1": {"Vzz_1e21_V_per_m2": -21.5, "asymmetry": 0.01}, "Sn2": {"Vzz_1e21_V_per_m2": 14.4, "asymmetry": 0.83}, "Sn3": {"Vzz_1e21_V_per_m2": 11.2, "asymmetry": 0.68}}}, "structure": {"cell": {"a": 10.454, "b": 11.128, "c": 6.414, "beta": 105.94}, "sites": [["Ba", "4i", 0.2094, 0, 0.131], ["In", "4g", 0, 0.2744, 0], ["Sn", "2c", 0, 0, 0.5], ["Sn", "4i", 0.4421, 0, 0.6962], ["Sn", "8j", 0.2225, 0.1786, 0.6664]], "relaxed_in": "r²SCAN", "starting_structure": "a calculated one from the Alexandria database"}, "ground_state": {"method": "r²SCAN", "program": "dft", "energy_above_hull_meV_per_atom": 128, "magnetic_order": "none"}, "notes_on_the_results": {"notes": ["By Löwdin's projections, In's p orbital along the axis of Vzz holds 0.48 electrons, and the two across it 0.61 each on average. These counts move charge from anions to cations, so they compare only between sites with like neighbours, and to about 0.03 electron. In our tests an imbalance of under 0.2 electron followed the gradient poorly.", "At Ba, Sn1, Sn2 and Sn3, a coarser mesh of k-points may change the gradient by up to a quarter, or by 0.04 × 10²¹ V/m² where it is small.", "Where the asymmetry is near 1, Vzz's sign and axis say little."]}, "run_times": {"this_property": ["r²SCAN single point with electric field gradients, 2 runs (11 atoms): 13 s (288 k-points) and 46 s (540 k-points) on 16 vCPUs.", "r²SCAN single point (11 atoms, 288 k-points): 18 s on 16 vCPUs (AMD EPYC).", "Together these used 21 vCPU-minutes."]}}